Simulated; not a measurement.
{"formula": "Sc2RhPt9", "space_group": "P4/mmm", "property": "plasma frequency and Fermi velocity", "method": {"name": "r²SCAN", "program": "The DFT code and BoltzTraP2 26.3.1", "known_error": "In our tests on 28 metals, its plasma frequencies missed the measured ones by 13% in the median and were mostly too high, most of all in the magnets Fe and FeSn, at 1.7 and 2.6 times the measured."}, "notes": ["BoltzTraP2 interpolated the bands from 4760 irreducible k-points. The sums over the Fermi surface are at 300 K, without spin–orbit coupling. The plasma frequency is Drude's, unscreened. All electrons are taken to have one mean free path λ, which isn't calculated. Correlations that make electrons heavier are left out.", "These are the figures of the magnetic order that is given, and can change much with that order.", "The remaining notes are on the crystal's structure and ground state.", "The magnetic orders were compared without spin–orbit coupling, which is strong on Rh, and can change which is lowest.", "r²SCAN can give a metal moments that are too large, or that the real one lacks, and can choose the wrong order."], "values": {"plasma_frequency_eV": 3.99, "rms_fermi_velocity_1e5_m_per_s": 3.31, "resistivity_times_mean_free_path_1e-16_ohm_m2": 12.0, "lowest_plasma_frequency_eV": 2.82, "highest_plasma_frequency_eV": 4.46, "resistivity_times_mean_free_path_along_best_axis_1e-16_ohm_m2": 9.92, "resistivity_times_mean_free_path_along_worst_axis_1e-16_ohm_m2": 20.5, "spin_polarisation_of_current_percent": 7}, "structure": {"cell": {"a": 3.953, "c": 11.93}, "sites": [["Sc", "2g", 0, 0, 0.3327], ["Rh", "1a", 0, 0, 0], ["Pt", "1c", 0.5, 0.5, 0], ["Pt", "2e", 0, 0.5, 0.5], ["Pt", "2h", 0.5, 0.5, 0.3322], ["Pt", "4i", 0, 0.5, 0.1641]], "relaxed_in": "r²SCAN", "starting_structure": "a calculated one from the Alexandria database"}, "ground_state": {"method": "r²SCAN", "program": "dft", "energy_above_hull_meV_per_atom": 28, "magnetic_order": "ferromagnetic"}, "notes_on_the_results": {"notes": ["The plasma frequency is 4.46 eV in the ab plane and 2.82 along c, with a root mean square of 3.99.", "The resistivity times λ is 9.92 × 10⁻¹⁶ Ω m² in the ab plane and 20.5 along c, with a harmonic mean of 12.0.", "The mean plasma frequency is 2.92 eV for the majority spin and 2.72 eV for the minority spin, which add in squares. In these sums the two spins have 0.36 and 0.50 states per eV and atom, with root-mean-square velocities of 3.73 and 2.96 × 10⁵ m/s. With one relaxation time, the current's spin polarisation is 7%, in favour of the majority spin."]}, "run_times": {"this_property": ["r²SCAN single point with band energies, 27 runs (12 atoms, 648 k-points, spin-polarised): from 20 s (bands at 56 k-points) to 1.8 min (bands at 320 k-points) on 16 vCPUs, summing to 22 min.", "BoltzTraP2, band interpolation and Boltzmann transport, 5 runs (12 atoms): from 10 s (22 bands, 56 irreducible k-points) to 43 s (22 bands, 1,800 irreducible k-points) on 4 vCPUs (AMD EPYC), summing to 92 s.", "BoltzTraP2, band interpolation and Boltzmann transport (12 atoms, 22 bands, 4,760 irreducible k-points): 2.4 min on 32 vCPUs (AMD EPYC).", "Together these used 7.1 vCPU-hours."]}}